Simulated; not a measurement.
{"formula": "K3Mn2I8", "space_group": "R-3m", "property": "relaxed structure and formation energy", "method": {"name": "r²SCAN+U+rVV10 (U = 1.7 eV on Mn)", "program": "dft", "known_error": "On oxides and halides with a U in our tests, it missed measured formation enthalpies by 0.03 eV per atom and volumes by 2% on average. Its competing phases and elements may have used any of our builds. Put on one zero, their energies agreed within 0.13 meV per atom in nine of ten, but about one magnetic run in fifty ended in another state."}, "notes": ["A learned potential took the relaxation's first steps, and DFT finished it. No distortion of lower symmetry was looked for, except any that an order of spins or orbitals brings, so the crystal may be unstable against one.", "The values with spin–orbit coupling rest on a further run, with no atom moved and the spins started along c. All the others leave it out.", "The hull is built from a list of measured and predicted phases of these elements, in the same method. Most of those were relaxed by a learned potential and then loosely by DFT, which in a few left the potential's cell as it was.", "The energies of the metals with a U, and of O₂, F₂ and Cl₂, each have a shift that is fitted to measured formation enthalpies.", "The states at the Fermi level are averaged over about 0.1 eV.", "A label such as K1 counts that element's sites, in the structure's order.", "The formation energy is relative to bcc K, Mn's fitted energy and solid I₂.", "Our list of phases has no other structure of this formula, so none was compared.", "r²SCAN+U+rVV10 can choose the wrong magnetic order, or give one to a crystal that really has none."], "caution": "Some of these results are doubtful; see the notes after them.", "structure": {"cell": {"a": 8.014, "c": 29.829}, "sites": [["K", "3a", 0, 0, 0], ["K", "6c", 0, 0, 0.2006], ["Mn", "6c", 0, 0, 0.401], ["I", "6c", 0, 0, 0.3124], ["I", "18h", 0.1576, 0.8424, 0.1034]], "relaxed_in": "r²SCAN+U+rVV10 (U = 1.7 eV on Mn)", "before_relaxation": {"source": "a calculated one from the Alexandria database", "space_group": "R-3m", "cell": {"a": 8.177, "c": 30.293}, "sites": [["K", "3a", 0, 0, 0], ["K", "6c", 0, 0, 0.2034], ["Mn", "6c", 0, 0, 0.4037], ["I", "6c", 0, 0, 0.3172], ["I", "18h", 0.1597, 0.8403, 0.102]]}}, "values": {"formation_energy_eV_per_atom": -1.065, "energy_above_hull_meV_per_atom": 111, "band_gap_eV": 0.0, "states_at_fermi_level_per_eV_per_atom": 0.53, "unenhanced_sommerfeld_coefficient_mJ_per_K2_per_mol_of_atoms": 1.25, "density_g_per_cm3": 3.73, "volume_Å3_per_atom": 42.54, "magnetic_order": "ferromagnetic", "kind_of_order_is_decided_in_this_method": false, "net_moment_μB_per_formula_unit": 9.0, "formation_energy_with_spin_orbit_eV_per_atom": -1.058, "band_gap_with_spin_orbit_eV": 0.0, "states_at_fermi_level_with_spin_orbit_per_eV_per_atom": 0.42, "dimensions_of_bonding": 3, "is_polar": false, "nearest_neighbours_Å": {"Mn–I": 2.64, "K–I": 3.34}, "neighbours": {"K1": "6 I at 3.78 Å", "K2": "10 I (1 at 3.34, 3 at 3.63 and 6 at 4.10 Å)", "Mn": "4 I (1 at 2.64 and 3 at 2.66 Å) [MnI₄ tetrahedron, angles 105 to 114°]", "I1": "1 Mn at 2.64 Å and 1 K at 3.34 Å", "I2": "1 Mn at 2.66 Å and 4 K (1 at 3.63, 1 at 3.78 and 2 at 4.10 Å)"}, "lowest_mixture_of_other_formulas": [{"formula": "KMnI3", "space_group": "Pnma", "share_of_atoms": 0.769, "formation_energy_eV_per_atom": -1.186, "structure_is_by_analogy": true}, {"formula": "KI3", "space_group": "Pnma", "share_of_atoms": 0.154, "formation_energy_eV_per_atom": -0.867, "structure_is_by_analogy": true}, {"formula": "KI", "space_group": "Fm-3m", "share_of_atoms": 0.077, "formation_energy_eV_per_atom": -1.693, "structure_is_from": "the Materials Project"}], "energy_above_that_mixture_meV_per_atom": 111}, "notes_on_the_results": {"notes": ["The magnetic order is undecided, since the lowest states are too close to rank with confidence.", "The Mn ions lie on a symmetry axis and, by a rough count from the net moment, may have their d level partly filled. Uniform strains that split it led to no clearly lower state, but no run started from a Jahn–Teller distortion that alternates from ion to ion. So r²SCAN+U+rVV10 could have missed a gap that needs such a distortion, or an order of the orbitals or charges.", "Occupations of the d shells' natural orbitals, out of 1 for each spin, with U = 1.7 eV on Mn: Mn, majority 1.00 × 3, 0.97 × 2 and minority 0.10 × 2, 0.08, 0.04 × 2.", "The electrons with a U may settle in several states, and this is the lowest that a search found in this cell.", "The crystal comes out as a metal with its U, which suits insulators: a U favours moments, and an order of charges or orbitals that would open a gap can be missed."]}, "run_times": {"relaxation_and_ground_state": ["The learned potential PET-OMat, first guess at the structure, which DFT may not use (13 atoms): 9 s on 4 vCPUs (Intel Xeon).", "r²SCAN+U+rVV10 single point, 8 runs (13 atoms, spin-polarised): from 16 s (25 k-points) to 54 s (49 k-points, light settings) on 4 vCPUs (Intel Xeon), summing to 3.8 min.", "r²SCAN+U+rVV10 single point, 10 runs (spin-polarised, light settings): from 7 s (13 atoms, 25 k-points) to 32 s (26 atoms, 24 k-points) on 16 vCPUs (Intel Xeon), summing to 3.1 min.", "r²SCAN+U+rVV10 search for the lowest filling of the orbitals, 2 runs (13 atoms, spin-polarised, light settings): 64 s (2×2×2 k-mesh) and 2.1 min (9 k-points) on 4 vCPUs (Intel Xeon).", "r²SCAN+U+rVV10 relaxation, 3 runs (spin-polarised): from 24 s (13 atoms, 196 k-points, 2 steps) to 75 s (26 atoms, 98 k-points, 2 steps) on 16 vCPUs (Intel Xeon), summing to 2.2 min.", "r²SCAN+U+rVV10 single point with band energies, 2 runs (13 atoms, 196 k-points, spin-polarised): 42 s (bands at 11 k-points) and 45 s (bands at 65 k-points) on 16 vCPUs (Intel Xeon).", "r²SCAN+U+rVV10 single point with density of states (13 atoms, 49 k-points, 392-point k-mesh for the density of states, spin-polarised): 20 s on 16 vCPUs (Intel Xeon).", "r²SCAN+U+rVV10+SOC single point with density of states (13 atoms, 49 k-points, 392-point k-mesh for the density of states): 79 s on 16 vCPUs (Intel Xeon).", "Together these used 2.7 vCPU-hours."]}}